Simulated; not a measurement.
{"capacitor": "A film of polar (Pca2₁) Hf₀.₅Zr₀.₅O₂ (001), 8 cation planes thick, at the polar bulk's lattice, between Mo(110) electrodes, with 1/2 H added for each outermost cation at the top face", "model": "It's a periodic stack at 0 K, which starts as one domain with abrupt, coherent interfaces, though the search may move their outermost anions. One slab of the electrode joins the film's top to the next image's bottom, which shorts the capacitor. The cell's area is 79.2 Å², each plane has 6 of the film's cations, and the electrodes are strained onto it. The alloy is one ordered arrangement, with the same composition in every layer, so its gap can differ from a random alloy's. Unless a change is named, the film starts stoichiometric, with each face ending in half of a plane of O, one for each outermost cation. Polarisation is counted from the cubic fluorite's, with every O kept between its two planes of cations.", "method": "Plane-wave PAW DFT in VASP 6.6.1 at 520 eV, with 2 irreducible k-points, Gaussian smearing of 0.15 eV and no spin. For each face the learned potential PET-MAD proposed structures, from a basin-hopping search of the registry and the outermost atoms' places, at one orientation of the electrode. Where it found several low ones, they were ranked by three DFT steps each, in a film of 6 cation planes whose middle was held as in the bulk. The whole stack's atoms and its third cell vector were then relaxed in r²SCAN+rVV10, with PET-MAD proposing the steps. Every other method is a single point on that structure. A barrier is the distance from the Fermi level to the film's band edge, extrapolated to its outermost cations along the straight line of the electrostatic potential at its middle's atoms, whose slope is the field. In a polar (001) fluorite that line is fitted with a tail from each face, which falls to 31% a plane, so its field is the one that the middle would have without the faces' distortions. r²SCAN+rVV10's edges are those of a crystal that repeats the film's middle, on a Γ-centred mesh and without spin–orbit coupling. Each other method's edges are those, moved by its difference from r²SCAN+rVV10 in the bulk. r²SCAN+rVV10, PBEsol, LDA and RPBE, whose gaps are too small, are each self-consistent in the whole stack, as is TASK, whose gap is wider. The values with HSE06's edges keep r²SCAN+rVV10's potential and Fermi level in the stack. The polarisation is the Berry phase of the crystal that repeats the middle, and the displacement field adds the electrons' response to the film's field, by PBEsol's optical permittivity. A layer's offset is null where it lacks a fifth or more of the bulk's anions. A contact is a pair within 1.2 times the sum of its covalent radii, and isn't a bond where anions lie between two metals.", "known_errors": "These ideal interfaces miss our marks against measured ones, which are rough, oxidised and full of defects. Our 52 barriers with HSE06's edges are a mean of 0.6 eV (28%) off, counting three that we couldn't calculate as wholly wrong, and their changes between electrodes 0.47 eV (94%), with 71% of signs right. In GaN the Fermi level always came out too near the valence band, by up to 1.2 eV. In our own tests, HSE06 in the whole stack differed from its edges alone by a mean of 0.15 eV, and by up to 0.7 (25%). An electrode twice as thick moved two stacks' barriers by up to 0.07 eV (3%), and Quantum ESPRESSO matched VASP's PBEsol barriers to a mean of 0.01 eV (under 1%). The barriers' changes on switching also miss our mark. Eight are a mean of 0.7 eV (130%) from measured ones, which is worse than guessing no change. SrRuO₃'s screening length on BaTiO₃ is 2.1 and 3.4 times two measured ones. An electrode twice as thick moved two stacks' changes by 0.05 eV (14 and 10%). The four built-in voltages that we checked against measurements were a mean of 1.3 V (about 190%) off, and two had the wrong sign. These energies have no measured values to be checked against. Faces of nearly the same energy can have very different barriers, and the search can miss a lower one. Between HfO₂, Hf₀.₅Zr₀.₅O₂ and ZrO₂ on one electrode, beyond the usual shift between those films, 30% of the barriers differed by over 0.25 eV (14% of their mean), and the worst by 2.5 eV, which can reverse the change on switching. So such a difference may come from the face that was found, and not from the film or electrode.", "numerical_checks": {"polarised_upwards": "The relaxation took 6 DFT points, and left a largest force of 0.018 eV/Å. With the faces' tails fitted, r²SCAN+rVV10's voltage across the film, as the top's barrier less the bottom's, is 0.30 V, where a plain line gives 0.12. A single point with spin ended with no moment over 0.05 µB. A finer k-mesh moves PBEsol's barriers by up to 0.017 eV (0.4% of its gap), and the voltage across the film from 0.291 to 0.282 V (by 3%).", "polarised_downwards": "The relaxation took 8 DFT points, and left a largest force of 0.024 eV/Å. With the faces' tails fitted, r²SCAN+rVV10's voltage across the film, as the top's barrier less the bottom's, is 0.00 V, where a plain line gives 0.15. A single point with spin ended with no moment over 0.05 µB. A finer k-mesh moves PBEsol's barriers by up to 0.019 eV (0.5% of its gap), and the voltage across the film from 0.014 to 0.003 V."}, "the_film's_bulk": {"lattice": "stress-free", "atoms_in_its_cell": 12, "that_cell's_r²SCAN+rVV10_edges_A": [5.245, 5.035, 5.057], "angles_deg": [90.0, 90.0, 90.0], "gaps_eV": {"r²SCAN+rVV10": 4.59, "PBEsol": 4.03, "LDA": 3.97, "RPBE": 4.14, "TASK": 5.33, "HSE06": 5.75}, "the_polar_phase's_r²SCAN+rVV10_polarisation_across_the_film_uC_per_cm2": 54.7, "its_PBEsol_optical_permittivity": 5.22}, "the_electrodes": {"crystal": "bcc Mo", "face": "Mo(110)", "r²SCAN+rVV10_bulk_a_b_c_A": [3.14, 3.14, 3.14], "principal_strains_to_fit_the_film_percent": [2.6, 0.7], "atomic_planes": 5, "atoms_in_its_first_plane": {"Mo": 11}}, "on_switching": {"about": "Each polarity has its own lowest interfaces, so these include any change in their bonding or registry, which a real electrode may not follow. The effective screening length is ε₀ times the barrier's change over the displacement field's, and is negative where that bonding outweighs the imperfect screening.", "the_bottom_electrode": {"electron_barrier_with_the_polarisation_pointing_away_less_towards_it_eV": {"r²SCAN+rVV10": 0.13, "PBEsol": 0.12, "LDA": 0.13, "RPBE": 0.12, "TASK": 0.14, "the_methods_agree_in_sign": "yes", "PBEsol_on_a_finer_k-mesh": 0.12}, "r²SCAN+rVV10_effective_screening_length_A": 0.011}, "the_top_electrode": {"electron_barrier_with_the_polarisation_pointing_away_less_towards_it_eV": {"r²SCAN+rVV10": -0.43, "PBEsol": -0.4, "LDA": -0.4, "RPBE": -0.41, "TASK": -0.46, "the_methods_agree_in_sign": "yes", "PBEsol_on_a_finer_k-mesh": -0.4}, "r²SCAN+rVV10_effective_screening_length_A": -0.034}, "built-in_voltage_as_the_top's_electron_barrier_less_the_bottom's_interpolated_to_no_displacement_field_V": {"r²SCAN+rVV10": 0.15, "PBEsol": 0.15, "LDA": 0.15, "RPBE": 0.14, "TASK": 0.15, "the_methods_agree_in_sign": "yes"}, "mean_of_the_two_electron_barriers_upwards_less_downwards_eV": {"r²SCAN+rVV10": 0.28, "PBEsol": 0.26, "LDA": 0.26, "RPBE": 0.26, "TASK": 0.3, "the_methods_agree_in_sign": "yes"}, "energy_polarised_upwards_less_downwards_J_per_m2": {"r²SCAN+rVV10": -0.2, "PBEsol": -0.17, "LDA": -0.16, "RPBE": -0.2, "the_methods_agree_in_sign": "yes", "PBEsol_on_a_finer_k-mesh": -0.16}, "r²SCAN+rVV10_voltage_on_the_top_electrode_that_would_make_both_equally_stable_to_first_order_V": 0.18}, "what_the_change_does": {"about": "These are against the same capacitor with no change. The changed face was searched afresh, so they include any change in its reconstruction or registry, which can outweigh a small change's own effect. The H comes from H₂ at 0 K, with no zero-point energy or correction of the molecule's binding.", "without_the_change": "It stays polar, with 98% of the bulk's polarisation across its middle.", "polarised_upwards": {"outcome": "It stays polar, with 104% of the bulk's polarisation across its middle.", "shift_of_the_top's_electron_barrier_eV": {"r²SCAN+rVV10": 0.44, "PBEsol": 0.42, "LDA": 0.42, "RPBE": 0.41, "TASK": 0.47, "the_methods_agree_in_sign": "yes"}, "energy_of_the_change_eV_for_each_atom_added": {"r²SCAN+rVV10": -0.75, "PBEsol": -0.77, "LDA": -0.91, "RPBE": -0.48, "the_methods_agree_in_sign": "yes", "PBEsol_on_a_finer_k-mesh": -0.77}}, "polarised_downwards": {"outcome": "It stays polar, with 99% of the bulk's polarisation across its middle.", "shift_of_the_top's_electron_barrier_eV": {"r²SCAN+rVV10": -0.07, "PBEsol": -0.05, "LDA": -0.05, "RPBE": -0.06, "TASK": -0.08, "the_methods_agree_in_sign": "too close to tell"}, "energy_of_the_change_eV_for_each_atom_added": {"r²SCAN+rVV10": -0.42, "PBEsol": -0.48, "LDA": -0.65, "RPBE": -0.15, "the_methods_agree_in_sign": "yes", "PBEsol_on_a_finer_k-mesh": -0.5}}}, "polarised_upwards": {"outcome": "It stays polar, with 104% of the bulk's polarisation across its middle.", "between_the_outermost_cation_planes_A": 17.62, "barriers_at_the_bottom_and_top_eV": {"HSE06's edges on r²SCAN+rVV10's line-up": {"for_electrons": [2.06, 2.35], "for_holes": [3.71, 3.42]}, "r²SCAN+rVV10": {"for_electrons": [1.64, 1.93], "for_holes": [2.98, 2.68]}, "PBEsol": {"for_electrons": [1.39, 1.68], "for_holes": [2.66, 2.37]}, "LDA": {"for_electrons": [1.33, 1.62], "for_holes": [2.66, 2.37]}, "RPBE": {"for_electrons": [1.45, 1.74], "for_holes": [2.71, 2.42]}, "TASK": {"for_electrons": [1.96, 2.27], "for_holes": [3.39, 3.07]}, "PBEsol_on_a_finer_k-mesh": {"for_electrons": [1.4, 1.69], "for_holes": [2.64, 2.36]}}, "upward_field_in_the_film_MV_per_cm": {"r²SCAN+rVV10": 1.7, "PBEsol": 1.7, "LDA": 1.6, "RPBE": 1.7, "TASK": 1.8}, "r²SCAN+rVV10_in_the_middle": {"upward_polarisation_of_its_structure_at_no_field_uC_per_cm2": 57.0, "upward_displacement_field_uC_per_cm2": 57.7, "strain_across_the_film_percent": -0.1}, "r²SCAN+rVV10_cation_planes_from_the_bottom": {"height_A": [0.0, 2.5, 5.04, 7.57, 10.1, 12.62, 15.14, 17.62], "cations'_offset_above_their_layer's_anions_A": [null, 0.28, 0.3, 0.3, 0.3, 0.31, 0.31, null], "that_offset_in_the_bulk_A": [0.29, 0.29, 0.29, 0.29, 0.29, 0.29, 0.29, 0.29], "states_at_the_Fermi_level_per_eV_and_cation": [0.085, 0.0047, 0.00023, 1.9e-05, 3.9e-05, 0.00054, 0.0066, 0.15], "cations'_mean_Bader_charge_e": [2.45, 2.67, 2.67, 2.67, 2.67, 2.67, 2.66, 2.36]}, "r²SCAN+rVV10_interfaces": {"bottom": {"outermost_cations_to_the_electrode's_first_plane_A": 2.79, "that_plane's_buckling_A": 0.27, "outermost_non-metals'_heights_beyond_those_cations_A": {"O": [1.15, 1.19, 1.23, 1.36, 1.36, 1.48]}, "contacts_from_the_film_to_the_electrode": [{"pair": "O–Mo", "per_nm2": 18.9, "shortest_and_mean_A": [2.07, 2.18]}, {"pair": "Hf–Mo", "per_nm2": 12.6, "shortest_and_mean_A": [2.94, 3.41]}, {"pair": "Zr–Mo", "per_nm2": 13.9, "shortest_and_mean_A": [2.95, 3.41]}], "Bader_charge_of_the_electrode's_nearer_half_e_per_nm2": 3.13, "outermost_non-metals'_mean_Bader_charges_e": {"O": -1.24}, "search": "PET-MAD relaxed 192 structures, and DFT tried 4. In J/m² over the chosen one they had 0.00, 0.04, 0.14, 0.15 in r²SCAN+rVV10, roughly, and 0.00, 0.05, 0.10, 0.11 on PET-MAD."}, "top": {"outermost_cations_to_the_electrode's_first_plane_A": 2.61, "that_plane's_buckling_A": 0.33, "outermost_non-metals'_heights_beyond_those_cations_A": {"H": [0.98, 1.27, 1.38], "O": [0.3, 0.35, 0.46, 0.51, 0.55, 0.87]}, "contacts_from_the_film_to_the_electrode": [{"pair": "H–Mo", "per_nm2": 6.3, "shortest_and_mean_A": [1.78, 1.9]}, {"pair": "O–Mo", "per_nm2": 8.8, "shortest_and_mean_A": [2.06, 2.14]}, {"pair": "Zr–Mo", "per_nm2": 13.9, "shortest_and_mean_A": [2.84, 3.23]}, {"pair": "Hf–Mo", "per_nm2": 13.9, "shortest_and_mean_A": [2.86, 3.29]}], "Bader_charge_of_the_electrode's_nearer_half_e_per_nm2": 1.31, "outermost_non-metals'_mean_Bader_charges_e": {"H": -0.51, "O": -1.26}, "search": "PET-MAD relaxed 192 structures, and DFT tried 4. In J/m² over the chosen one they had 0.00, 0.06, 0.05, 0.08 in r²SCAN+rVV10, roughly, and 0.00, 0.01, 0.02, 0.03 on PET-MAD."}}, "r²SCAN+rVV10_structure": {"formula": "O96Hf24Zr24H3Mo55", "cell_A": [[5.245, 0.0, 0.0], [0.005, 15.105, 0.0], [1.112, -4.666, 31.694]], "only_these_atoms_are_printed": "those from 0.7 Å inside the outermost cations' planes to 3.7 Å outside", "atoms_x_y_z_A": "Mo 3.42 13.16 -2.94; Mo 0.68 14.69 -2.94; Mo 2.12 6.34 -2.90; Mo 4.93 5.02 -2.85; Mo 3.89 10.61 -2.85; Mo 2.43 3.52 -2.74; Mo 0.98 11.87 -2.73; Mo 1.55 9.32 -2.72; Mo 3.01 0.80 -2.70; Mo 4.37 7.66 -2.68; Mo 5.20 2.12 -2.67; O 1.34 4.97 -1.48; O 4.15 3.71 -1.36; O 3.39 9.17 -1.36; O 0.73 13.46 -1.23; O 3.32 14.31 -1.19; O 0.65 8.34 -1.15; Hf 5.07 14.98 -0.05; Zr 2.45 7.65 -0.03; Zr 2.44 12.70 -0.02; Hf 5.08 9.99 -0.01; Zr 2.58 2.53 0.03; Hf 5.13 4.99 0.09; O 0.80 1.58 0.61; O 3.41 5.97 0.67; O 3.41 11.02 0.68; Hf 0.02 2.48 17.59; Hf 0.21 7.61 17.59; Hf 0.17 12.65 17.59; Zr 2.80 5.11 17.61; Zr 2.72 15.06 17.63; Zr 2.85 9.86 17.70; O 2.16 7.02 17.92; O 4.77 5.75 17.97; O 0.80 0.68 18.08; O 3.39 1.81 18.13; O 4.04 11.37 18.17; O 1.43 11.24 18.49; H 4.73 9.21 18.60; H 2.73 13.35 18.89; H 1.49 3.65 19.00; Mo 2.13 7.27 20.06; Mo 4.90 5.79 20.11; Mo 0.75 0.35 20.12; Mo 1.36 12.71 20.19; Mo 3.25 1.73 20.21; Mo 1.59 9.97 20.25; Mo 4.45 8.57 20.25; Mo 3.70 14.12 20.27; Mo 4.10 11.36 20.30; Mo 2.63 4.47 20.37; Mo 0.31 3.10 20.39"}}, "polarised_downwards": {"outcome": "It stays polar, with 99% of the bulk's polarisation across its middle.", "between_the_outermost_cation_planes_A": 17.64, "barriers_at_the_bottom_and_top_eV": {"HSE06's edges on r²SCAN+rVV10's line-up": {"for_electrons": [1.92, 1.93], "for_holes": [3.84, 3.84]}, "r²SCAN+rVV10": {"for_electrons": [1.5, 1.51], "for_holes": [3.1, 3.1]}, "PBEsol": {"for_electrons": [1.26, 1.28], "for_holes": [2.78, 2.76]}, "LDA": {"for_electrons": [1.21, 1.22], "for_holes": [2.78, 2.76]}, "RPBE": {"for_electrons": [1.33, 1.33], "for_holes": [2.82, 2.82]}, "TASK": {"for_electrons": [1.81, 1.81], "for_holes": [3.52, 3.53]}, "PBEsol_on_a_finer_k-mesh": {"for_electrons": [1.28, 1.28], "for_holes": [2.76, 2.75]}}, "upward_field_in_the_film_MV_per_cm": {"r²SCAN+rVV10": 0.0, "PBEsol": 0.1, "LDA": 0.1, "RPBE": 0.0, "TASK": 0.0}, "r²SCAN+rVV10_in_the_middle": {"upward_polarisation_of_its_structure_at_no_field_uC_per_cm2": -54.1, "upward_displacement_field_uC_per_cm2": -54.1, "strain_across_the_film_percent": 0.0}, "r²SCAN+rVV10_cation_planes_from_the_bottom": {"height_A": [0.0, 2.49, 5.01, 7.54, 10.07, 12.6, 15.13, 17.64], "cations'_offset_above_their_layer's_anions_A": [null, -0.29, -0.29, -0.29, -0.29, -0.28, -0.27, null], "that_offset_in_the_bulk_A": [-0.29, -0.29, -0.29, -0.29, -0.29, -0.29, -0.29, -0.29], "states_at_the_Fermi_level_per_eV_and_cation": [0.16, 0.0084, 0.0007, 5.2e-05, 2.9e-05, 0.00034, 0.0066, 0.098], "cations'_mean_Bader_charge_e": [2.27, 2.66, 2.67, 2.67, 2.67, 2.67, 2.67, 2.49]}, "r²SCAN+rVV10_interfaces": {"bottom": {"outermost_cations_to_the_electrode's_first_plane_A": 2.57, "that_plane's_buckling_A": 0.29, "outermost_non-metals'_heights_beyond_those_cations_A": {"O": [0.28, 0.37, 0.48, 0.83, 0.84, 1.1]}, "contacts_from_the_film_to_the_electrode": [{"pair": "O–Mo", "per_nm2": 11.4, "shortest_and_mean_A": [2.1, 2.17]}, {"pair": "Hf–Mo", "per_nm2": 15.1, "shortest_and_mean_A": [2.78, 3.33]}, {"pair": "Zr–Mo", "per_nm2": 13.9, "shortest_and_mean_A": [2.79, 3.18]}], "the_film_is_reconstructed_here": "Its atoms under the outermost cations lie up to 0.8 Å from the bulk's sites.", "Bader_charge_of_the_electrode's_nearer_half_e_per_nm2": 0.35, "outermost_non-metals'_mean_Bader_charges_e": {"O": -1.26}, "search": "PET-MAD relaxed 192 structures, and DFT tried 4. In J/m² over the chosen one they had 0.17, 0.00, 0.04, 0.03 in r²SCAN+rVV10, roughly, and -0.03, 0.00, 0.01, 0.01 on PET-MAD."}, "top": {"outermost_cations_to_the_electrode's_first_plane_A": 2.83, "that_plane's_buckling_A": 0.28, "outermost_non-metals'_heights_beyond_those_cations_A": {"H": [1.35, 1.69, 1.79], "O": [1.11, 1.18, 1.22, 1.34, 1.36, 1.5]}, "contacts_from_the_film_to_the_electrode": [{"pair": "H–Mo", "per_nm2": 10.1, "shortest_and_mean_A": [1.85, 1.99]}, {"pair": "O–Mo", "per_nm2": 18.9, "shortest_and_mean_A": [2.08, 2.2]}, {"pair": "Hf–Mo", "per_nm2": 12.6, "shortest_and_mean_A": [2.99, 3.45]}, {"pair": "Zr–Mo", "per_nm2": 12.6, "shortest_and_mean_A": [3.0, 3.39]}], "Bader_charge_of_the_electrode's_nearer_half_e_per_nm2": 4.57, "outermost_non-metals'_mean_Bader_charges_e": {"H": -0.51, "O": -1.24}, "search": "PET-MAD relaxed 192 structures, and DFT tried 4. In J/m² over the chosen one they had 0.00, 0.07, 0.04, 0.07 in r²SCAN+rVV10, roughly, and 0.00, 0.06, 0.07, 0.09 on PET-MAD."}}, "r²SCAN+rVV10_structure": {"formula": "O96Hf24Zr24H3Mo55", "cell_A": [[5.245, 0.0, 0.0], [0.005, 15.105, 0.0], [0.066, -4.256, 31.708]], "only_these_atoms_are_printed": "those from 0.7 Å inside the outermost cations' planes to 3.7 Å outside", "atoms_x_y_z_A": "Mo 2.81 0.60 -2.72; Mo 5.22 1.98 -2.71; Mo 0.89 11.58 -2.60; Mo 1.24 8.84 -2.60; Mo 1.56 6.12 -2.57; Mo 3.94 7.45 -2.56; Mo 3.82 10.21 -2.56; Mo 2.21 3.32 -2.56; Mo 0.51 14.31 -2.47; Mo 4.55 4.80 -2.47; Mo 3.22 12.88 -2.43; O 4.08 1.11 -1.10; O 3.80 8.82 -0.84; O 3.57 3.67 -0.83; O 1.16 8.95 -0.48; O 0.64 14.33 -0.37; O 3.21 13.19 -0.28; Zr 2.48 10.35 -0.11; Zr 2.47 5.22 -0.09; Hf 5.18 7.47 -0.07; Hf 5.12 12.51 -0.02; Zr 2.53 15.08 0.05; Hf 5.03 2.55 0.23; O 1.84 9.12 16.95; O 4.41 13.55 17.01; Hf 0.11 10.12 17.55; Zr 2.61 12.57 17.59; Hf 0.19 5.10 17.66; Zr 2.83 2.41 17.67; Hf 0.17 0.14 17.69; Zr 2.81 7.44 17.69; O 4.63 6.74 18.76; O 1.92 0.84 18.82; O 4.54 1.66 18.86; O 1.22 11.31 18.99; H 1.12 13.71 18.99; O 1.89 5.92 19.00; O 3.98 10.11 19.15; H 1.69 8.72 19.33; H 3.61 12.96 19.43; Mo 0.81 7.42 20.34; Mo 2.30 14.37 20.36; Mo 4.30 3.23 20.38; Mo 3.72 5.86 20.41; Mo 2.88 11.57 20.41; Mo 0.13 12.89 20.41; Mo 1.39 4.50 20.51; Mo 0.39 10.04 20.52; Mo 1.89 1.98 20.58; Mo 3.25 8.75 20.60; Mo 4.57 0.46 20.62"}}, "run_times": ["r²SCAN+rVV10 relaxation of the film's bulk crystal in VASP (12 atoms): 974 s on 32 vCPUs (AMD EPYC).", "r²SCAN+rVV10, PBEsol, LDA, RPBE, TASK band edges of the film's bulk crystal in VASP (12 atoms): 110 s on 32 vCPUs (AMD EPYC).", "HSE06 band edges of the film's bulk crystal in VASP (12 atoms): 2,856 s on 32 vCPUs (AMD EPYC).", "r²SCAN+rVV10 Berry phases and PBEsol optical permittivity of the film's bulk crystal in VASP (12 atoms): 1,084 s on 32 vCPUs (AMD EPYC).", "r²SCAN+rVV10 relaxation of an electrode's bulk crystal in VASP (2 atoms): 164 s on 16 vCPUs (AMD EPYC).", "r²SCAN+rVV10 relaxation and single points of a molecule in VASP (2 atoms): 117 s on 16 vCPUs (AMD EPYC).", "search for an interface's structure with the learned potential PET-MAD, 4 runs (127 to 130 atoms): 654 to 1,125 s each on 32 vCPUs (AMD EPYC, Intel Xeon).", "first relaxation of a capacitor with the learned potential PET-MAD, 18 runs (163 to 202 atoms): 20 to 76 s each on 8 vCPUs (AMD EPYC).", "r²SCAN+rVV10 relaxation of a capacitor in VASP, with steps from PET-MAD, 18 runs (163 to 202 atoms): 1,520 to 6,044 s each on 32 vCPUs (AMD EPYC, Intel Xeon).", "r²SCAN+rVV10 single point of a capacitor in VASP, with Bader charges by critic2, 3 runs (199 to 202 atoms): 1,684 to 2,092 s each on 32 vCPUs (AMD EPYC, Intel Xeon).", "PBEsol, LDA, RPBE single points of a capacitor in VASP, 3 runs (199 to 202 atoms): 1,628 to 2,089 s each on 32 vCPUs (AMD EPYC, Intel Xeon).", "PBEsol single point of a capacitor in VASP, 3 runs (199 to 202 atoms): 1,332 to 2,362 s each on 32 vCPUs (AMD EPYC).", "r²SCAN+rVV10 single point of a capacitor with spin in VASP, 3 runs (199 to 202 atoms): 3,856 to 4,554 s each on 32 vCPUs (AMD EPYC, Intel Xeon).", "TASK single point of a capacitor in VASP, 3 runs (199 to 202 atoms): 2,134 to 3,344 s each on 32 vCPUs (AMD EPYC, Intel Xeon).", "r²SCAN+rVV10 band edges and Berry phase of a crystal that repeats the film's middle in VASP, 3 runs (12 atoms): 63 to 98 s each on 32 vCPUs (AMD EPYC, Intel Xeon)."]}